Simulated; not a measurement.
{"formula": "LaYAsSe", "space_group": "R3m", "property": "electric field gradients and quadrupole couplings", "method": {"name": "r²SCAN+rVV10", "program": "dft", "known_error": "In our tests on 74 crystals, 83 quadrupole couplings of various elements lay typically 10% from the measured ones, and within 25% four times in five, though small ones can be far off."}, "notes": ["The gradients are for atoms at rest. Vzz is the tensor's principal value of largest size. A coupling is the size of eQVzz/h, for the isotope's tabulated quadrupole moment Q (Stone, IAEA, INDC(NDS)-0833, 2021)."], "caution": "Some of these results are doubtful; see the notes after them.", "values": {"sites": {"La": {"Vzz_1e21_V_per_m2": -0.41, "asymmetry": 0.0, "isotope": "139La", "quadrupole_coupling_size_MHz": 2.06, "highest_NQR_line_MHz": 0.442}, "Y": {"Vzz_1e21_V_per_m2": 0.53, "asymmetry": 0.0}, "As": {"Vzz_1e21_V_per_m2": 1.08, "asymmetry": 0.0, "Vzz_axis": "along c", "isotope": "75As", "quadrupole_coupling_size_MHz": 8.13, "highest_NQR_line_MHz": 4.07}, "Se": {"Vzz_1e21_V_per_m2": -1.48, "asymmetry": 0.0}}}, "structure": {"cell": {"a": 4.197, "c": 20.725}, "sites": [["La", "3a", 0, 0, 0], ["Y", "3a", 0, 0, 0.4933], ["As", "3a", 0, 0, 0.7519], ["Se", "3a", 0, 0, 0.2412]], "relaxed_in": "r²SCAN+rVV10", "starting_structure": "a calculated one from the Alexandria database"}, "ground_state": {"method": "r²SCAN+rVV10", "program": "dft", "energy_above_hull_meV_per_atom": 19, "magnetic_order": "none"}, "notes_on_the_results": {"notes": ["By Löwdin's projections, As's p orbital along the axis of Vzz holds 1.33 electrons, and the two across it 1.33 each on average. These counts move charge from anions to cations, so they compare only between sites with like neighbours, and to about 0.03 electron. In our tests an imbalance of under 0.2 electron followed the gradient poorly.", "At La, Y and Se, a coarser mesh of k-points may change the gradient by up to a quarter, or by 0.04 × 10²¹ V/m² where it is small."]}, "run_times": {"this_property": ["r²SCAN+rVV10 single point with electric field gradients, 2 runs (4 atoms): 16 s (4,000 k-points) and 31 s (10,800 k-points) on 16 vCPUs (AMD EPYC).", "r²SCAN+rVV10 single point (4 atoms, 2,048 k-points): 43 s on 4 vCPUs (AMD EPYC).", "Together these used 15 vCPU-minutes."]}}